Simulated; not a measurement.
{"formula": "LaAl3(BO3)4", "space_group": "R32", "property": "orbital make-up of the electronic states", "method": {"name": "r²SCAN, with Löwdin's projections of the states", "program": "our DFT code", "known_error": "In our tests on 61 crystals, our DFT code and VASP agreed within 0.05 eV on a centre and 1 point on a share nine times in ten, but another choice of orbitals often changes a share by 10 to 60% of itself, and typically moves a centre by 0.1 eV, or by 0.3 for an early metal's d and 0.7 for a metal's p."}, "notes": ["Our DFT code projects the states on free atoms' orbitals, made orthogonal by Löwdin's method, and our own script averages over energy, so counts and shares are approximate.", "A shell's centre is the mean energy of the middle 80% of its filled states, over all its element's atoms, and its marks are the means around their 10% and 90% points. Its count includes its share of the bonds, so a formally empty shell has one too.", "What a shell has below the lowest energy that is counted, as in the 2s bands of N, O and F, is left out, so its count can be short.", "Energies are from the valence-band top, and states are counted down to −12 eV. A shell may have gaps between its marks, so its centre is a mean and needn't be a level. Weight in a distant band can pull a mark far out, and the centre too.", "The shares of the highest filled and the lowest empty state are means over any states that are degenerate with them. Those within 0.3 eV can differ, since a flatter band nearby can outweigh that state.", "The rest of the states lies in shells that aren't named, such as most elements' outer s, or in no orbital, as between the atoms. Most metals' empty p shells aren't projected on, so their neighbours' counts and shares take in part of that weight.", "The d shell of La is wide enough to take in part of the neighbours' states, so its weight in the filled states can be too high.", "The f shell of La is empty in the free atom, so its count is mixed in from other states, and its weight in the filled states depends much on the projection.", "r²SCAN puts the empty f levels of La too low, so their share of the lowest empty states can be too high.", "The remaining notes are on the crystal's structure and ground state.", "The gap in r²SCAN is typically 20 to 30% too narrow, by our tests."], "structure": {"cell": {"a": 9.366, "c": 7.357}, "sites": [["La", "3a", 0, 0, 0], ["Al", "9d", 0.5567, 0, 0], ["B", "3b", 0, 0, 0.5], ["B", "9e", 0.4402, 0, 0.5], ["O", "9e", 0.589, 0, 0.5], ["O", "9e", 0.8514, 0, 0.5], ["O", "18f", 0.0345, 0.2225, 0.195]], "relaxed_in": "r²SCAN", "starting_structure": "a calculated one from the Alexandria database"}, "values": {"filled_shells": {"La 5d": {"electrons_per_atom": 1.1, "centre_eV": -3.27, "lower_mark_eV": -6.3, "upper_mark_eV": -1.3}, "La 4f": {"electrons_per_atom": 0.2, "centre_eV": -2.19, "lower_mark_eV": -5.5, "upper_mark_eV": -0.7}, "Al 3p": {"electrons_per_atom": 0.7, "centre_eV": -4.71, "lower_mark_eV": -7.2, "upper_mark_eV": -2.1}, "B 2p": {"electrons_per_atom": 1.0, "centre_eV": -4.85, "lower_mark_eV": -6.6, "upper_mark_eV": -2.6}, "O 2p": {"electrons_per_atom": 5.0, "centre_eV": -3.15, "lower_mark_eV": -6.7, "upper_mark_eV": -0.8}}, "shares_within_0.3_eV_of_the_valence_band_top_percent": {"O 2p": 96, "B 2p": 1, "La 5d": 1, "Al 3p": 1, "the rest": 2}, "shares_within_0.3_eV_of_the_conduction_band_bottom_percent": {"La 4f": 95, "B 2p": 1, "O 2p": 1, "La 5d": 1, "the rest": 1}, "shares_of_the_highest_filled_state_percent": {"O 2p": 96, "B 2p": 1, "the rest": 3}, "shares_of_the_lowest_empty_state_percent": {"La 4f": 83, "B 2p": 7, "La 5d": 4, "O 2p": 2, "the rest": 3}}, "ground_state": {"method": "r²SCAN", "program": "our DFT code", "energy_above_hull_meV_per_atom": 0, "magnetic_order": "none"}, "run_times": {"this_property": ["Our DFT code, r²SCAN single point with density of states (20 atoms, 5×5×5 k-mesh, 10×10×10 k-mesh for the density of states): 23 s on 16 vCPUs (AMD EPYC)."]}}